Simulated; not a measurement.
{"formula": "Sc6AsO12", "space_group": "R-3", "property": "surface energy and work function", "of": {"face": "(2 1 -3 1)", "termination": "O, with O at 0.13 Å and 2 O at 0.33 Å beneath it as cut"}, "method": {"name": "r²SCAN on a slab", "program": "dft", "known_error": "In our r²SCAN tests on four faces of Fe and Ni, work functions were 0.25 to 1.0 eV too low, and Fe's mean surface energy matched measurement; other magnets' are untested."}, "notes": ["The slab was started in the crystal's magnetic order, and no other was tried at the face.", "The surface stress is rough: in our test on one face of a metal, it went from 0.8 to 1.9 N/m with the mesh and the thickness.", "The cut breaks 13.6 Sc–O (2.03 to 2.41 Å) and 2.7 As–O (1.84 Å) bonds per nm², for the two new faces together.", "The slab is bare and stoichiometric. A learned potential (PET-OMat) chose its cut and starting positions, from which r²SCAN relaxed it. A reconstruction may have been missed, and no other thickness was tried.", "The remaining notes are on the crystal's structure and ground state.", "r²SCAN can give a metal moments that are too large, or that the real one lacks, and can choose the wrong order."], "caution": "Some of these results are doubtful; see the notes after them.", "structure": {"cell": {"a": 9.1, "c": 8.654}, "sites": [["Sc", "18f", 0.0471, 0.2598, 0.6485], ["As", "3a", 0, 0, 0], ["O", "18f", 0.0319, 0.2208, 0.3989], ["O", "18f", 0.0398, 0.1886, 0.8877]], "relaxed_in": "r²SCAN", "starting_structure": "a calculated one from the Alexandria database", "slab": {"atoms": 76, "thickness_A": 11.3, "surface_cell": {"a": 5.99, "b": 12.56, "gamma": 77.4}}}, "values": {"surface_energy_J_per_m2": 0.83, "work_function_eV": null, "tensile_surface_stress_averaged_over_directions_N_per_m": 2.1, "outer_atoms_move_out_from_slab_middle_A": {"O": 0.01}}, "ground_state": {"method": "r²SCAN", "program": "dft", "energy_above_hull_meV_per_atom": 63, "magnetic_order": "ferromagnetic"}, "notes_on_the_results": {"notes": ["The crystal has next to no gap, but the slab has one of 0.96 eV, and its Fermi level is taken at the middle of that. So its levels are unreliable, and aren't given as values.", "By its gap, even the slab's middle seems to have lost the crystal's carriers. So the surface energy and stress may depend on the slab's thickness, and needn't be a thick crystal's.", "The remaining notes are on the crystal's structure and ground state.", "The ground state's Fermi level lies about 0.1 eV below a gap of about 4.2 eV, with 1 hole between them for every 19 atoms. The crystal's carriers and moments are those of holes in its anions' p bands. A functional without exact exchange spreads such holes too far, and so can a hybrid on the same symmetric structure. A real crystal would probably trap them, on single anions or in bonds between two, and not be a magnetic metal."]}, "run_times": {"this_property": ["The learned potential PET-OMat, first guess at the structure, which DFT may not use (19 atoms): 8 s on 4 vCPUs (AMD EPYC).", "The learned potential PET-OMat, screening and relaxations of candidate slabs, 6 runs: from 7 s (at most 96 atoms) to 4.9 min (at most 96 atoms, 12 faces) on 16 vCPUs, summing to 11 min.", "r²SCAN relaxation in a fixed cell, 3 runs (spin-polarised, cell with vacuum): from 7.1 min (76 atoms, 21 k-points, 11 steps) to 11 min (114 atoms, 15 k-points, 19 steps) on 16 vCPUs, summing to 27 min.", "r²SCAN single point, 6 runs (spin-polarised): from 1.7 min (19 atoms, 1,200 k-points) to 9.1 min (114 atoms, 30 k-points, cell with vacuum) on 16 vCPUs, summing to 28 min.", "r²SCAN single point with band energies, 3 runs (spin-polarised, cell with vacuum): from 3.6 min (76 atoms, 50 k-points, bands at 22 k-points) to 15 min (114 atoms, 28 k-points, bands at 17 k-points) on 16 vCPUs, summing to 23 min.", "Together these used 24 vCPU-hours.", "These runs were for 3 cuts of its faces together."]}}